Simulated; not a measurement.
{"formula": "CaSO4", "space_group": "P6_222", "property": "Seebeck coefficient against doping and temperature", "of": {"carriers": "electrons"}, "method": {"name": "Boltzmann equation at a constant relaxation time, on r²SCAN's bands with spin–orbit coupling", "program": "The DFT code and BoltzTraP2 26.3.1", "known_error": "In our only tests with gaps over 1 eV in r²SCAN, on three oxides and TiCoSb, whose gaps reach 2.2 eV, it fell short of all 14 measured coefficients, typically by a third."}, "notes": ["BoltzTraP2 interpolated the bands from 37 k-points that symmetry leaves distinct, and misses further points near the edges by about 2 meV.", "Each mass is that of one parabolic band with as many electrons and the same conductivity or Seebeck coefficient.", "The values without an axis are for grains of all orientations side by side.", "While one sign of carrier conducts, the coefficient depends on how the relaxation time changes with energy, and not on its length. The second set of values has scattering in proportion to the density of states, which in doped crystals missed measurements by more, nearly always falling short, and sometimes had the wrong sign.", "The highest power factor is sought among the dopings of 10¹⁷ to 10²¹ per cm³ that give the coefficient the carriers' own sign, and leave the Fermi level within 0.5 eV of the gap.", "Doping only moves the Fermi level in the static crystal's bands, which is crude at 10²¹ per cm³. Phonon drag and polarons are left out, and whether the crystal can be so doped or so heated isn't calculated.", "The remaining notes are on the crystal's structure and ground state.", "A real form can lie above another if it is made at high pressure or temperature. DFT can also misrank two forms, as r²SCAN puts rutile above anatase, and hcp Co above bcc.", "The gap in r²SCAN is typically 20 to 30% too narrow, by our tests."], "values": {"net_doping_per_cm3": [1e+18, 1e+19, 1e+20, 1e+21], "seebeck_coefficient_microvolt_per_K": {"300 K": [-437, -244, -87, -21], "600 K": [-528, -332, -150, -42], "900 K": [-582, -384, -196, -60]}, "seebeck_coefficient_with_scattering_by_density_of_states_microvolt_per_K": {"300 K": [-386, -198, -58, -6], "600 K": [-478, -282, -109, -13], "900 K": [-529, -332, -147, -20]}, "seebeck_coefficient_by_axis_microvolt_per_K": {"a": {"300 K": [-438, -244, -87, -20], "600 K": [-528, -332, -150, -40], "900 K": [-581, -384, -195, -56]}, "c": {"300 K": [-437, -244, -88, -23], "600 K": [-529, -332, -151, -45], "900 K": [-582, -385, -196, -66]}}, "conductivity_over_relaxation_time_1e18_per_ohm_m_s": {"300 K": [0.042, 0.42, 4.1, 31], "600 K": [0.041, 0.41, 4.0, 31], "900 K": [0.039, 0.39, 3.8, 30]}, "conductivity_over_relaxation_time_by_axis_1e18_per_ohm_m_s": {"a": {"300 K": [0.042, 0.42, 4.0, 31], "600 K": [0.04, 0.4, 3.9, 30], "900 K": [0.039, 0.39, 3.8, 29]}, "c": {"300 K": [0.043, 0.43, 4.2, 32], "600 K": [0.042, 0.41, 4.0, 32], "900 K": [0.04, 0.4, 3.9, 32]}}, "fermi_level_above_the_conduction_band_bottom_eV": {"300 K": [-0.07, 0.0, 0.11, 0.48], "600 K": [-0.19, -0.06, 0.09, 0.48], "900 K": [-0.33, -0.15, 0.06, 0.47]}, "conductivity_mass_in_electron_masses": {"300 K": [0.66, 0.67, 0.69, 0.9], "600 K": [0.69, 0.69, 0.71, 0.91], "900 K": [0.72, 0.72, 0.74, 0.94]}, "seebeck_mass_in_electron_masses": {"300 K": [0.65, 0.65, 0.66, 0.7], "600 K": [0.65, 0.66, 0.66, 0.7], "900 K": [0.66, 0.66, 0.66, 0.68]}, "highest_power_factor_over_relaxation_time_1e10_W_per_m_K2_s": {"300 K": 3.3, "600 K": 9.0, "900 K": 16}, "doping_at_that_power_factor_per_cm3": {"300 K": 5e+19, "600 K": 1e+20, "900 K": 2e+20}, "seebeck_coefficient_at_that_power_factor_microvolt_per_K": {"300 K": -131, "600 K": -138, "900 K": -141}, "gap_of_these_bands_eV": 6.54}, "structure": {"cell": {"a": 6.987, "c": 6.28}, "sites": [["Ca", "3c", 0.5, 0, 0], ["S", "3d", 0.5, 0, 0.5], ["O", "12k", 0.1363, 0.4472, 0.3082]], "relaxed_in": "r²SCAN", "starting_structure": "a measured one from the Crystallography Open Database"}, "ground_state": {"method": "r²SCAN", "program": "dft", "energy_above_hull_meV_per_atom": 13, "magnetic_order": "none"}, "notes_on_the_results": {"notes": ["The bands have a gap of 6.54 eV, against a gap of 6.54 eV without spin–orbit coupling.", "Within 0.3 eV of their bottom, the conduction bands have minima at Γ (one valley).", "The remaining notes are on the crystal's structure and ground state.", "The crystal lies 13 meV per atom above another structure of this formula, a measured one (COD 9017811) in space group Cmcm."]}, "run_times": {"this_property": ["r²SCAN+SOC single point with band energies, 2 runs (18 atoms, 4×4×4 k-mesh): 23 s (bands at 24 k-points) and 30 s (bands at 37 k-points) on 16 vCPUs (AMD EPYC).", "BoltzTraP2, band interpolation and Boltzmann transport (18 atoms, 24 bands, 37 irreducible k-points): 6 s on 4 vCPUs (Intel Xeon).", "BoltzTraP2, band interpolation and search for valleys (18 atoms, 24 bands, 37 irreducible k-points): 2 s on 4 vCPUs (Intel Xeon).", "Together these used 15 vCPU-minutes."]}}